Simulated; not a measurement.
{"formula": "Tm2(C2O4)3·6H2O", "space_group": "P-1", "property": "surface energy and band edges", "of": {"face": "(1 -1 0)", "termination": "H (out of 3 H), with 2 H (out of O3H2) at 0.16 Å, H at 0.48 Å, 2 O at 0.70 Å, 3 O (out of O3H2) at 1.54 Å, 2 H (out of 3 H) at 1.75 Å and C at 2.14 Å beneath it as cut"}, "method": {"name": "r²SCAN+rVV10 on a slab", "program": "our DFT code"}, "notes": ["The cut isn't flat, but goes round some atoms.", "The cut breaks only hydrogen bonds, 9.2 H···O (1.72 to 1.90 Å) per nm², for the two new faces together.", "The slab is bare and stoichiometric. A learned potential (PET-OMat) chose its cut and starting positions, from which r²SCAN+rVV10 relaxed it, with its middle held.", "The remaining notes are on the crystal's structure and ground state.", "Tm is calculated as trivalent, with its 4f electrons held in the core, so their moment and levels are left out. Its PAW file is pslibrary's, regenerated with an added f projector that was set by agreement with VASP.", "Tm's empty 4f level may really lie below the conduction band, and narrow the gap.", "The gap in r²SCAN+rVV10 is usually too narrow, unless a real 4f level lies inside it."], "caution": "Some of these results are doubtful; see the notes after them.", "structure": {"cell": {"a": 6.208, "b": 6.508, "c": 9.219, "alpha": 76.99, "beta": 81.65, "gamma": 80.36}, "sites": [["Tm", "2i", 0.1961, 0.2051, 0.1967], ["H", "2i", 0.1395, 0.5468, 0.6358], ["H", "2i", 0.1483, 0.4393, 0.806], ["H", "2i", 0.2975, 0.5883, 0.3735], ["H", "2i", 0.422, 0.6952, 0.4616], ["H", "2i", 0.3379, -0.0058, 0.7323], ["H", "2i", 0.4351, 0.1207, 0.8309], ["C", "2i", 0.0842, 0.8991, 0.0193], ["C", "2i", 0.0901, 0.036, 0.5338], ["C", "2i", 0.4785, 0.4656, 0.9293], ["O", "2i", 0.0484, 0.5134, 0.7327], ["O", "2i", 0.0707, 0.744, 0.9631], ["O", "2i", 0.0948, 0.9705, 0.6726], ["O", "2i", 0.2179, 0.1502, 0.4476], ["O", "2i", 0.2216, 0.9082, 0.1031], ["O", "2i", 0.2842, 0.6432, 0.4645], ["O", "2i", 0.3511, 0.3271, 0.95], ["O", "2i", 0.4294, 0.4484, 0.1937], ["O", "2i", 0.4726, 0.0123, 0.7702]], "relaxed_in": "r²SCAN+rVV10", "starting_structure": "a measured one from the Crystallography Open Database", "slab": {"atoms": 190, "thickness_A": 20.5, "surface_cell": {"a": 9.22, "b": 9.72, "gamma": 104.1}}}, "values": {"surface_energy_J_per_m2": null, "ionisation_energy_eV": null, "electron_affinity_eV": null}, "ground_state": {"method": "r²SCAN+rVV10", "program": "our DFT code", "energy_above_hull_meV_per_atom": 21, "magnetic_order_without_4f_moments": "none"}, "notes_on_the_results": {"notes": ["More than 3.5 Å below the face, neighbouring atoms move 0.8 Å against each other as the slab relaxes, so it may no longer be a piece of this crystal. So its figures are unreliable, and none is given as a value.", "The remaining notes are on the crystal's structure and ground state.", "Its volume ends 7% smaller than in the measured structure from which it began. The calculation leaves out thermal and zero-point expansion."], "on_the_method": {"known_error": "None applies, since it gives no value."}}, "run_times": {"this_property": ["The learned potential PET-OMat, first guess at the structure, which DFT may not use (38 atoms): 13 s on 4 vCPUs (Intel Xeon).", "The learned potential PET-OMat, screening and relaxations of candidate slabs, 5 runs: from 10 s (at most 128 atoms) to 23 min (at most 128 atoms, 13 faces) on 16 vCPUs, summing to 49 min.", "Our DFT code, r²SCAN+rVV10 relaxation in a fixed cell, 9 runs (cell with vacuum): from 45 s (114 atoms, 4 k-points, 7 steps) to 7.3 min (228 atoms, 16 k-points, 8 steps) on 16 vCPUs, summing to 25 min.", "Our DFT code, r²SCAN+rVV10 single point, 15 runs: from 9 s (38 atoms, 54 k-points) to 5.4 min (228 atoms, 25 k-points, cell with vacuum) on 16 vCPUs (AMD EPYC), summing to 14 min.", "Our DFT code, r²SCAN+rVV10 single point with band energies, 6 runs: from 5 s (38 atoms, 18 k-points, bands at 1 k-point) to 7.7 min (228 atoms, 25 k-points, bands at 14 k-points, cell with vacuum) on 16 vCPUs (AMD EPYC), summing to 12 min.", "Our DFT code, HSE06 single point with band energies (38 atoms, 18 k-points, bands at 3 k-points): 2.0 min on 16 vCPUs (AMD EPYC).", "Our DFT code, HSE06 single point, 3 runs (4 k-points, cell with vacuum): from 24 min (114 atoms) to 63 min (152 atoms) on 32 vCPUs, summing to 1.9 h.", "Together these used 87 vCPU-hours.", "These runs were for 4 cuts of its faces together."]}}